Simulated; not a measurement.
{"series": "Capture at the levels of Mg_Hf–H_i in Hf₀.₅Zr₀.₅O₂ in hafnia's polar orthorhombic form, with Hf and Zr in alternate (001) planes", "what_changes": "the charge", "about": "These values are gathered from the members' own records, and the series may have further members that aren't given here. A pair of members is compared in the methods that have both. The methods disagree on it if two put it in opposite orders, each by more than any stated margin, and it's otherwise too close to tell if one is within that margin. Signs are counted likewise. A percentage is null where the mean size is within the margin. Agreement between methods doesn't show that they're right.", "quantities": [{"quantity": "the level above the valence band, in eV", "methods_and_checks": ["DFT, in supercells of 120 to 224 sites, with the screened hybrid HSE06, r²SCAN with 1/ε∞ of exact exchange (DD-r²SCAN), the middle-range hybrid HISS and plain r²SCAN. Each has its own band edges and its own curves, along the line between the two charges' minima. A small v is a vacancy. HSE06's levels passed their lab check, missing 55 measured ones, mostly in Si, Ge and GaN, by 0.13 eV on average (10% of the gap), while HISS's and r²SCAN's failed it. HSE06's differences within a host missed by 0.14 eV, nearly their own mean size, its only three in oxides were about 0.4 eV too shallow, and no gate oxide or silicon nitride was checked."], "members": [{"member": "(+1/0)", "note": "0 is never the stable charge. Its own record has further notes. Its +1 is a form that was reached from a neighbouring charge, 0.42 eV (8% of the gap) under the search's, and other members may have such a form uncounted.", "HSE06": 1.69, "DD-r²SCAN": 1.8, "HISS": 2.18, "r²SCAN": 0.64}, {"member": "(-2/-3)", "note": "-2 is never the stable charge. Its own record has further notes.", "HSE06": 3.29, "DD-r²SCAN": 3.62, "HISS": 3.87, "r²SCAN": 2.5}], "agreement": {"margin": 0.03, "all methods": {"on_each_member's_sign": {"disagree": 0}, "on_each_pair's_order": {"disagree": 0}}, "DD-r²SCAN against HSE06": {"on_each_member's_sign": {"disagree": 0}, "on_each_pair's_order": {"disagree": 0}, "mean_difference": 0.22, "mean_absolute_difference_as_percent_of_the_mean_size": 8.8, "mean_absolute_difference_in_changes_between_members_as_percent_of_their_mean_size": 13.7}, "HISS against HSE06": {"on_each_member's_sign": {"disagree": 0}, "on_each_pair's_order": {"disagree": 0}, "mean_difference": 0.535, "mean_absolute_difference_as_percent_of_the_mean_size": 21.5, "mean_absolute_difference_in_changes_between_members_as_percent_of_their_mean_size": 5.6}, "r²SCAN against HSE06": {"on_each_member's_sign": {"disagree": 0}, "on_each_pair's_order": {"disagree": 0}, "mean_difference": -0.92, "mean_absolute_difference_as_percent_of_the_mean_size": 36.9, "mean_absolute_difference_in_changes_between_members_as_percent_of_their_mean_size": 16.2}}}, {"quantity": "the mean of the two charges' relaxation energies, in eV", "methods_and_checks": ["DFT, in supercells of 120 to 224 sites, with the screened hybrid HSE06, r²SCAN with 1/ε∞ of exact exchange (DD-r²SCAN), the middle-range hybrid HISS and plain r²SCAN. Each has its own band edges and its own curves, along the line between the two charges' minima. A small v is a vacancy. These missed their lab check: 20 in HSE06, mostly in GaN, were too large by 0.17 eV on average (53% of their mean), as an offset and not a factor, though changes within a host were good to 28%."], "members": [{"member": "(+1/0)", "note": "0 is never the stable charge. Its own record has further notes. Its +1 is a form that was reached from a neighbouring charge, 0.42 eV (8% of the gap) under the search's, and other members may have such a form uncounted. HSE06's, DD-r²SCAN's, HISS's and r²SCAN's rest on an extended curve. In DD-r²SCAN and r²SCAN the relaxation energy of Mg_Hf–H_i(+1) is from a calculated point that the curves leave out, where the carrier has partly spread.", "HSE06": 3.73, "DD-r²SCAN": 3.76, "HISS": 4.4}, {"member": "(-2/-3)", "note": "-2 is never the stable charge. Its own record has further notes. HSE06's, HISS's and r²SCAN's rest on an extended curve.", "HSE06": 2.7, "HISS": 3.04, "r²SCAN": 2.43}]}, {"quantity": "the classical barrier to capturing an electron, in eV, where the level is in the gap and the curves give one under 2.5", "methods_and_checks": ["DFT, in supercells of 120 to 224 sites, with the screened hybrid HSE06, r²SCAN with 1/ε∞ of exact exchange (DD-r²SCAN), the middle-range hybrid HISS and plain r²SCAN. Each has its own band edges and its own curves, along the line between the two charges' minima. A small v is a vacancy. These missed their lab check: half of 16 in HSE06 were 0.12 to 2.3 eV where the measured activation energy is under 0.09, so a high one doesn't show that the real capture is slow."], "members": [{"member": "(+1/0)", "note": "0 is never the stable charge. Its own record has further notes. Its +1 is a form that was reached from a neighbouring charge, 0.42 eV (8% of the gap) under the search's, and other members may have such a form uncounted. HSE06's, DD-r²SCAN's, HISS's and r²SCAN's rest on an extended curve.", "HSE06": 0.01, "DD-r²SCAN": 0.0, "HISS": 0.03, "r²SCAN": 0.0}, {"member": "(-2/-3)", "note": "-2 is never the stable charge. Its own record has further notes. HSE06's, DD-r²SCAN's and HISS's rest on an extended curve."}]}, {"quantity": "the classical barrier to capturing a hole, in eV, where the level is in the gap and the curves give one under 2.5", "methods_and_checks": ["DFT, in supercells of 120 to 224 sites, with the screened hybrid HSE06, r²SCAN with 1/ε∞ of exact exchange (DD-r²SCAN), the middle-range hybrid HISS and plain r²SCAN. Each has its own band edges and its own curves, along the line between the two charges' minima. A small v is a vacancy. These missed their lab check: half of 16 in HSE06 were 0.12 to 2.3 eV where the measured activation energy is under 0.09, so a high one doesn't show that the real capture is slow."], "members": [{"member": "(+1/0)", "note": "0 is never the stable charge. Its own record has further notes. Its +1 is a form that was reached from a neighbouring charge, 0.42 eV (8% of the gap) under the search's, and other members may have such a form uncounted."}, {"member": "(-2/-3)", "note": "-2 is never the stable charge. Its own record has further notes. r²SCAN's rests on an extended curve. In DD-r²SCAN the carrier moves to other atoms on the way to the valence band, and the curves follow it.", "r²SCAN": 0.08}]}]}